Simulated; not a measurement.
{"material": "amorphous SiO₂/largely crystalline HfO₂ with an oxide layer of 50% W and 50% Zr", "family": "dipole layers between amorphous silica and largely crystalline hafnia", "design": {"dopant": "W", "codopant": "Zr", "share": 50}, "added_cations_1e14_per_cm2": {"W": 3.63, "Zr": 3.63}, "method": "Learned potentials made this structure. NEP89 quenched the two films, and PET-MAD relaxed them, and then, with every mass set to 25 u, melted the middle of the stack at 5000 K, held it at 3200 K for 4.5 ps, cooled it to 1400 K in 9 ps and then to 100 K, and relaxed it. r²SCAN at 500 eV (PAW, Γ point, dipole correction) then relaxed it for up to 12 steps, towards 0.12 eV/Å. Atoms tagged 0 stayed where the potentials put them, and those tagged 2 moved as one body. The undoped stacks' and crystalline oxides' values were calculated beforehand in the DFT code, with the same PAW files. A threshold shift is the vacuum step of a blank, which is the same stack with a layer of HfO₂, less this stack's.", "check_against_measurements": "This method missed its check: for six elements, differences between mean shifts were 0.32 V off, where 0.25 was allowed and predicting no change gives 0.44. That supports a large change's direction, and not its size. The other quantities are unchecked. No measured shift was compared for W. No measured shift was compared for Zr.", "limits": "There is no silicon channel, gate metal or fixed charge, and the layer was put at the interface by hand. The potentials have no explicit long-range electrostatics. PET-MAD's energies favour large dipoles more than r²SCAN's do, so it probably exaggerates differences between layers. The slab's free faces can set its gap. The melt's height is fixed by an assumed volume for each oxide, which the added thickness mostly repeats.", "note": "This is one small glass. Its step scatters from glass to glass by 0.6 to 1.2 V, depending on the layer, so only the mean of many is a prediction. A state's shares are as the DFT code divides it among the atoms, and another division would give other shares.", "zero_of_the_shifts": "The blank only adds HfO₂ to HfO₂, which should shift nothing, yet its vacuum step lies 0.26 ± 0.05 V from that of the stack with no layer, for an unknown cause. So the zero of these shifts is unsure by about that much, and those from the blank were mostly more negative than the measured ones. This layer's mean shift is negative from the blank and positive from the stack with no layer, so the calculation doesn't show which way it moves a threshold.", "threshold_shift_of_all_cells_V": {"mean": -0.053, "standard_error": 0.065, "cells": 128, "mean_from_the_stack_with_no_layer": 0.211}, "r2SCAN": {"vacuum_step_hafnia_less_silica_eV": -2.335, "slab_gap_eV": 2.961, "highest_filled_state_shares": {"O": 0.95, "Si": 0.04, "Hf": 0.0, "W": 0.0, "Zr": 0.01}, "lowest_empty_state_shares": {"O": 0.38, "Si": 0.0, "Hf": 0.04, "W": 0.49, "Zr": 0.08}, "threshold_shift_V": 1.788, "largest_force_left_eV_per_angstrom": 0.083, "dopants": {"W": {"effective_coordination_number": 4.24, "oxygen_bond_angstrom": 1.807, "share_of_its_oxygens_on_Si": 0.0, "share_of_its_oxygens_on_Hf": 0.33}, "Zr": {"effective_coordination_number": 4.81, "oxygen_bond_angstrom": 2.047, "share_of_its_oxygens_on_Si": 0.3, "share_of_its_oxygens_on_Hf": 0.2}}, "Si_O_Si_bridges": 45, "oxygens_on_one_Si": 6, "O_O_bonds": 0}, "structure_from_the_learned_potentials": {"cell_angstrom": [10.5, 10.5, 30.0], "elements": "O O Si Si O O O O O Si O O O Si Si Si O O Si O Si O O Si O Si O Si O O O O O O O Si Si O Si O Si Si Si O O O Si Si O Si O O O O Si O O Si O O O O O O Si O O O O O Si O Hf O O O O Hf Hf Hf O O O O O Hf O Hf O Hf O O O O Hf Hf O O Hf O O O Hf Hf Hf O O O O Hf O O Hf O O Hf Hf O O O O O O O O Hf O Hf O O O O Hf O O O Hf Hf O Hf O O Hf O O W Zr O Zr O Zr O O O O O Zr O W O O O O W W O O O O O O O", "tags": "0101110001010011111010110011101101100000001000010100000110111011010100112212122211112121211122221212111212221122211211221221111211121221222112121111111111111111111111111111", "positions_angstrom": [[4.548, 9.423, 6.256], [9.742, 3.532, 9.368], [1.286, 8.733, 8.865], [1.44, 1.531, 10.002], [3.108, 5.251, 10.554], [7.669, 6.752, 12.024], [8.358, 1.677, 8.426], [8.595, 7.397, 7.719], [8.01, 4.345, 7.531], [4.454, 6.088, 10.206], [7.079, 8.586, 5.766], [2.934, 0.81, 10.144], [4.397, 6.359, 8.643], [4.321, 5.8, 7.146], [6.228, 10.001, 13.117], [4.327, 7.676, 12.477], [8.602, 8.389, 10.013], [8.277, 4.296, 11.491], [9.525, 4.653, 10.515], [0.946, 1.65, 8.408], [9.37, 7.29, 9.098], [2.76, 8.645, 8.177], [5.813, 1.117, 9.588], [5.305, 2.515, 12.534], [8.089, 6.135, 5.54], [7.242, 4.876, 6.187], [7.263, 9.384, 12.035], [4.281, 1.671, 9.769], [1.278, 9.645, 13.112], [6.336, 0.711, 5.284], [4.843, 9.128, 12.973], [4.43, 7.57, 10.867], [6.229, 2.314, 7.323], [5.879, 5.368, 10.568], [2.393, 4.41, 12.863], [0.662, 1.818, 6.797], [0.393, 9.435, 6.19], [3.767, 2.085, 8.258], [6.037, 2.273, 5.726], [2.039, 2.406, 6.221], [8.977, 3.139, 7.995], [6.831, 1.205, 8.324], [0.543, 9.728, 11.681], [0.237, 0.528, 5.891], [6.647, 10.227, 7.703], [4.456, 2.57, 5.585], [3.451, 2.866, 6.84], [8.281, 8.227, 11.599], [1.895, 8.942, 5.748], [1.934, 4.422, 11.332], [9.952, 2.892, 6.712], [6.951, 3.549, 5.214], [3.434, 4.455, 7.123], [9.718, 8.455, 5.597], [8.378, 7.651, 6.132], [4.586, 2.643, 11.059], [1.739, 3.006, 10.57], [3.227, 8.516, 6.603], [0.381, 0.751, 11.027], [0.414, 5.037, 11.247], [3.498, 9.035, 19.356], [3.613, 6.975, 6.276], [6.04, 1.077, 12.701], [4.277, 2.761, 13.722], [6.135, 9.835, 6.206], [8.951, 5.898, 9.71], [0.512, 7.299, 9.042], [6.783, 9.78, 14.619], [0.296, 9.447, 7.803], [5.799, 5.492, 6.58], [6.955, 5.234, 11.792], [1.388, 9.126, 10.418], [1.446, 0.208, 23.256], [5.281, 8.963, 22.777], [6.43, 7.222, 21.09], [0.078, 0.212, 24.729], [1.384, 5.483, 19.358], [9.283, 1.958, 24.356], [1.445, 7.208, 23.255], [9.283, 8.957, 24.359], [3.604, 1.953, 19.03], [6.328, 5.453, 19.098], [0.951, 8.582, 18.985], [3.943, 0.326, 20.948], [5.326, 7.211, 24.735], [7.616, 7.08, 19.197], [8.138, 0.208, 24.784], [5.161, 5.506, 20.736], [2.558, 1.958, 22.972], [10.31, 5.482, 20.652], [3.876, 3.986, 20.384], [8.902, 2.044, 18.842], [0.078, 7.211, 24.73], [8.138, 3.709, 24.783], [4.03, 8.957, 24.36], [6.694, 7.209, 23.261], [7.697, 3.801, 17.255], [0.031, 5.464, 22.772], [2.524, 0.316, 19.434], [7.806, 1.959, 22.973], [10.073, 3.332, 15.908], [9.114, 3.649, 20.887], [7.661, 3.761, 19.418], [1.446, 3.709, 23.255], [2.426, 7.264, 19.511], [8.137, 7.208, 24.786], [5.326, 0.21, 24.734], [7.807, 5.46, 22.972], [1.189, 0.155, 21.02], [4.979, 2.059, 20.634], [7.808, 8.958, 22.973], [5.326, 3.71, 24.735], [4.03, 5.458, 24.361], [10.286, 5.797, 17.202], [1.149, 3.643, 21.056], [4.031, 1.957, 24.362], [7.604, 0.307, 19.39], [3.908, 7.081, 20.841], [0.031, 8.963, 22.772], [5.28, 5.463, 22.778], [9.783, 8.694, 12.153], [0.078, 3.71, 24.728], [2.885, 3.709, 24.783], [9.37, 9.655, 18.669], [0.256, 8.345, 16.088], [10.243, 1.98, 20.655], [6.392, 3.759, 21.135], [6.695, 0.208, 23.262], [6.411, 2.018, 19.261], [6.4, 0.228, 21.116], [1.111, 7.276, 21.17], [2.886, 0.208, 24.784], [5.073, 9.017, 20.68], [0.031, 1.963, 22.77], [2.559, 8.959, 22.969], [1.844, 10.368, 17.474], [9.282, 5.458, 24.357], [6.694, 3.709, 23.261], [5.279, 1.964, 22.777], [2.244, 3.576, 19.159], [7.611, 2.431, 15.034], [2.885, 7.208, 24.782], [10.262, 9.026, 20.647], [2.558, 5.459, 22.971], [0.771, 5.929, 14.702], [0.248, 9.582, 17.327], [8.678, 1.864, 16.709], [5.108, 6.343, 13.028], [4.077, 4.787, 13.878], [10.005, 0.416, 16.346], [6.632, 9.049, 16.475], [2.792, 7.369, 12.911], [7.796, 7.685, 17.35], [9.122, 7.408, 20.585], [6.162, 4.021, 12.76], [5.417, 4.385, 15.528], [1.423, 7.93, 14.162], [1.06, 1.936, 19.125], [0.615, 4.793, 16.124], [4.74, 9.043, 17.038], [1.986, 4.101, 17.16], [3.334, 5.938, 15.398], [3.594, 6.666, 17.947], [4.036, 7.409, 16.323], [7.153, 4.129, 15.508], [2.821, 8.487, 15.441], [9.084, 0.259, 20.871], [6.549, 9.019, 19.232], [5.682, 7.183, 15.693], [8.861, 5.412, 19.225], [7.39, 0.37, 17.273], [8.031, 5.358, 14.696]]}, "structure_after_r2SCAN": {"cell_angstrom": [10.5, 10.5, 30.0], "elements": "O O Si Si O O O O O Si O O O Si Si Si O O Si O Si O O Si O Si O Si O O O O O O O Si Si O Si O Si Si Si O O O Si Si O Si O O O O Si O O Si O O O O O O Si O O O O O Si O Hf O O O O Hf Hf Hf O O O O O Hf O Hf O Hf O O O O Hf Hf O O Hf O O O Hf Hf Hf O O O O Hf O O Hf O O Hf Hf O O O O O O O O Hf O Hf O O O O Hf O O O Hf Hf O Hf O O Hf O O W Zr O Zr O Zr O O O O O Zr O W O O O O W W O O O O O O O", "tags": "0101110001010011111010110011101101100000001000010100000110111011010100112212122211112121211122221212111212221122211211221221111211121221222112121111111111111111111111111111", "positions_angstrom": [[4.548, 9.423, 6.256], [9.729, 3.579, 9.369], [1.286, 8.733, 8.865], [1.478, 1.687, 9.986], [3.221, 5.415, 10.751], [7.719, 6.972, 12.016], [8.358, 1.677, 8.426], [8.595, 7.397, 7.719], [8.01, 4.345, 7.531], [4.516, 6.254, 10.216], [7.079, 8.586, 5.766], [2.963, 0.963, 10.235], [4.397, 6.359, 8.643], [4.321, 5.8, 7.146], [6.256, 10.325, 12.997], [4.314, 8.008, 12.365], [8.655, 8.5, 9.984], [8.335, 4.439, 11.531], [9.542, 4.737, 10.479], [0.946, 1.65, 8.408], [9.368, 7.346, 9.094], [2.76, 8.645, 8.177], [5.817, 1.147, 9.601], [5.325, 2.847, 12.461], [8.089, 6.135, 5.54], [7.242, 4.876, 6.187], [7.301, 9.632, 11.968], [4.315, 1.776, 9.776], [1.274, 10.04, 13.042], [6.336, 0.711, 5.284], [4.876, 9.456, 12.832], [4.478, 7.782, 10.77], [6.229, 2.314, 7.323], [5.974, 5.605, 10.55], [2.223, 4.65, 12.945], [0.662, 1.818, 6.797], [0.393, 9.435, 6.19], [3.767, 2.085, 8.258], [6.037, 2.273, 5.726], [2.039, 2.406, 6.221], [8.977, 3.139, 7.995], [6.831, 1.205, 8.324], [0.528, 9.958, 11.618], [0.237, 0.528, 5.891], [6.647, 10.227, 7.703], [4.456, 2.57, 5.585], [3.451, 2.866, 6.84], [8.316, 8.447, 11.572], [1.895, 8.942, 5.748], [1.934, 4.585, 11.359], [9.952, 2.892, 6.712], [6.951, 3.549, 5.214], [3.434, 4.455, 7.123], [9.718, 8.455, 5.597], [8.378, 7.651, 6.132], [4.666, 2.882, 10.951], [1.8, 3.18, 10.542], [3.227, 8.516, 6.603], [0.361, 0.957, 10.959], [0.432, 5.188, 11.156], [3.542, 9.883, 19.268], [3.613, 6.975, 6.276], [6.071, 1.409, 12.629], [4.257, 3.136, 13.606], [6.135, 9.835, 6.206], [8.9, 5.968, 9.707], [0.512, 7.299, 9.042], [6.793, 10.204, 14.519], [0.296, 9.447, 7.803], [5.799, 5.492, 6.58], [7.06, 5.452, 11.752], [1.338, 9.259, 10.38], [1.432, 1.083, 23.2], [5.267, 9.837, 22.72], [6.44, 8.072, 21.048], [0.064, 1.086, 24.672], [1.385, 6.333, 19.296], [9.27, 2.832, 24.3], [1.432, 8.083, 23.198], [9.27, 9.831, 24.302], [3.615, 2.796, 18.986], [6.347, 6.298, 19.043], [1.017, 9.469, 18.954], [3.943, 1.173, 20.886], [5.312, 8.086, 24.679], [7.648, 7.91, 19.169], [8.124, 1.082, 24.728], [5.172, 6.358, 20.674], [2.544, 2.833, 22.916], [10.329, 6.334, 20.589], [3.892, 4.84, 20.335], [8.908, 2.866, 18.774], [0.065, 8.085, 24.673], [8.124, 4.583, 24.727], [4.017, 9.831, 24.304], [6.681, 8.083, 23.205], [7.623, 4.554, 17.185], [0.017, 6.338, 22.715], [2.533, 1.158, 19.37], [7.792, 2.833, 22.916], [10.08, 4.0, 15.874], [9.117, 4.485, 20.82], [7.673, 4.599, 19.347], [1.432, 4.583, 23.199], [2.455, 8.114, 19.44], [8.124, 8.082, 24.729], [5.313, 1.084, 24.677], [7.793, 6.334, 22.916], [1.197, 1.016, 20.973], [4.989, 2.907, 20.568], [7.795, 9.832, 22.916], [5.313, 4.584, 24.679], [4.016, 6.332, 24.305], [10.31, 6.47, 17.115], [1.149, 4.511, 21.008], [4.017, 2.831, 24.306], [7.616, 1.136, 19.327], [3.922, 7.938, 20.778], [0.018, 9.837, 22.716], [5.266, 6.337, 22.721], [9.79, 8.95, 12.139], [0.064, 4.584, 24.671], [2.872, 4.584, 24.727], [9.436, 10.519, 18.634], [0.445, 9.046, 16.114], [10.244, 2.824, 20.595], [6.403, 4.619, 21.074], [6.682, 1.082, 23.205], [6.422, 2.853, 19.203], [6.397, 1.087, 21.055], [1.135, 8.136, 21.108], [2.872, 1.082, 24.727], [5.082, 9.867, 20.615], [0.017, 2.838, 22.714], [2.546, 9.833, 22.912], [1.86, 11.225, 17.386], [9.268, 6.332, 24.301], [6.681, 4.583, 23.205], [5.266, 2.838, 22.721], [2.263, 4.426, 19.11], [7.565, 3.062, 15.022], [2.871, 8.082, 24.726], [10.283, 9.893, 20.583], [2.544, 6.333, 22.914], [0.697, 6.525, 14.583], [0.301, 10.373, 17.249], [8.701, 2.594, 16.649], [5.027, 6.696, 13.031], [3.967, 5.162, 13.8], [9.97, 1.099, 16.21], [6.66, 9.75, 16.439], [2.761, 7.787, 12.77], [7.913, 8.5, 17.341], [9.151, 8.263, 20.533], [6.18, 4.343, 12.738], [5.223, 4.833, 15.488], [1.544, 8.416, 14.153], [1.077, 2.794, 19.082], [0.636, 5.454, 16.049], [4.785, 9.625, 16.956], [2.018, 4.815, 17.108], [3.28, 6.544, 15.31], [3.572, 7.348, 17.92], [4.106, 7.953, 16.249], [6.991, 4.732, 15.457], [3.013, 9.101, 15.294], [9.082, 1.113, 20.829], [6.565, 9.845, 19.184], [5.782, 7.664, 15.775], [8.884, 6.247, 19.168], [7.392, 1.111, 17.221], [7.824, 5.932, 14.574]]}, "run_times": ["melt and quench of 2 cells with the learned potential PET-MAD, 64 runs (172 atoms): 2,809 to 6,011 s each on 4 vCPUs (AMD EPYC, Intel Xeon).", "r²SCAN relaxation, 128 runs (172 atoms): 131 to 934 s each on 16 vCPUs (AMD EPYC, Intel Xeon).", "HSE06 single point, 4 runs (172 atoms): 763 to 1,164 s each on 16 vCPUs (Intel Xeon)."]}